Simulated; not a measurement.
{"formula": "Li2TlAlO4", "space_group": "I-42m", "property": "relaxed structure and formation energy", "method": {"name": "r²SCAN", "program": "dft", "known_error": "On oxides and halides in our tests, it missed measured formation enthalpies by 0.07 eV per atom and volumes by 1% on average. Its competing phases and elements may have used any of our builds. Put on one zero, their energies agreed within 0.13 meV per atom in nine of ten, but about one magnetic run in fifty ended in another state."}, "notes": ["A learned potential took the relaxation's first steps, and DFT finished it. No distortion of lower symmetry was looked for, except any that an order of spins or orbitals brings, so the crystal may be unstable against one.", "The values with spin–orbit coupling rest on a further run, with no atom moved. All the others leave it out.", "The hull is built from a list of measured and predicted phases of these elements, in the same method. Most of those were relaxed by a learned potential and then loosely by DFT, which in a few left the potential's cell as it was.", "Without spin–orbit coupling, which lowers free atoms of Tl, Pb, Bi and Po, the cohesive energy is too high.", "The formation energy is relative to bcc Li, hcp Tl, fcc Al and O₂ molecules.", "Our list of phases has no other structure of this formula, so none was compared.", "The gap in r²SCAN is typically 20 to 30% too narrow, by our tests."], "structure": {"cell": {"a": 4.655, "c": 8.484}, "sites": [["Li", "4d", 0, 0.5, 0.25], ["Tl", "2a", 0, 0, 0], ["Al", "2b", 0, 0, 0.5], ["O", "8i", 0.2148, 0.2148, 0.3743]], "relaxed_in": "r²SCAN", "before_relaxation": {"source": "a calculated one from the Alexandria database", "space_group": "I-42m", "cell": {"a": 4.678, "c": 8.85}, "sites": [["Li", "4d", 0, 0.5, 0.25], ["Tl", "2a", 0, 0, 0], ["Al", "2b", 0, 0, 0.5], ["O", "8i", 0.2141, 0.2141, 0.3763]]}}, "values": {"formation_energy_eV_per_atom": -2.086, "energy_above_hull_meV_per_atom": 37, "cohesive_energy_eV_per_atom": 4.61, "band_gap_eV": 1.97, "gap_is_direct": false, "least_direct_gap_eV": 2.02, "density_g_per_cm3": 5.59, "volume_Å3_per_atom": 11.49, "magnetic_order": "none", "formation_energy_with_spin_orbit_eV_per_atom": -2.079, "band_gap_with_spin_orbit_eV": 1.98, "least_direct_gap_with_spin_orbit_eV": 2.03, "dimensions_of_bonding": 3, "is_polar": false, "nearest_neighbours_Å": {"Al–O": 1.77, "Li–O": 1.97, "Tl–O": 2.16}, "neighbours": {"Li": "4 O at 1.97 Å [LiO₄ tetrahedron, angles 107 to 115°]", "Tl": "4 O at 2.16 Å [TlO₄ tetrahedron, angles 104 to 121°]", "Al": "4 O at 1.77 Å [AlO₄ tetrahedron]", "O": "1 Al at 1.77 Å, 2 Li at 1.97 Å and 1 Tl at 2.16 Å"}, "shortest_distances_of_other_pairs_Å": {"Li–Tl": 3.15, "Li–Al": 3.15, "Li–Li": 3.29, "Tl–Al": 3.29}, "lowest_mixture_of_other_formulas": [{"formula": "LiAlO2", "space_group": "R-3m", "share_of_atoms": 0.5, "formation_energy_eV_per_atom": -2.968, "structure_is_from": "the Materials Project"}, {"formula": "LiTlO2", "space_group": "P4/nmm", "share_of_atoms": 0.5, "formation_energy_eV_per_atom": -1.279, "structure_is_from": "our own calculations"}], "energy_above_that_mixture_meV_per_atom": 37}, "notes_on_the_results": {"notes": ["Through its 4 O, Li shares corners with 4 Li (Li–O–Li 113°), 4 Tl and 4 Al. Through its 4 O, Tl shares corners with 8 Li and 4 Al. Through its 4 O, Al shares corners with 8 Li and 4 Tl.", "No moments survive from a start with parallel spins.", "The band gap is indirect, from a point near k = (0.58, 0, 0) to Γ. The least direct gap lies at Γ. Here k is in the reciprocal axes of the conventional cell."]}, "run_times": {"relaxation_and_ground_state": ["The learned potential PET-MAD, first guess at the structure, which DFT may not use (8 atoms): 16 s on 4 vCPUs (AMD EPYC).", "r²SCAN single point, 3 runs (8 atoms): from 6 s (75 k-points) to 19 s (432 k-points) on 4 vCPUs (Intel Xeon), summing to 39 s.", "r²SCAN relaxation (8 atoms, 5×5×5 k-mesh, 7 steps): 17 s on 4 vCPUs (Intel Xeon).", "r²SCAN single point with band energies, 2 runs (8 atoms, 5×5×5 k-mesh): 5 s (bands at 10 k-points) and 12 s (bands at 71 k-points) on 4 vCPUs (Intel Xeon).", "r²SCAN+SOC single point with band energies (8 atoms, 75 k-points, bands at 10 k-points): 12 s on 4 vCPUs (Intel Xeon).", "Together these used 6.7 vCPU-minutes."]}}